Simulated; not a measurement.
{"formula": "Ce3PrPm2N6", "space_group": "C2/m", "property": "relaxed structure and formation energy", "method": {"name": "r²SCAN", "program": "our DFT code", "known_error": "On compounds of trivalent lanthanides with 4f in the core in our tests, it missed measured volumes by 1.5% and five formation enthalpies by 0.1 eV per atom on average. Its competing phases and elements may have used any of our builds. Put on one zero, their energies agreed within 0.13 meV per atom in nine of ten, but about one magnetic run in fifty ended in another state."}, "notes": ["A learned potential took the relaxation's first steps, and DFT finished it. No distortion of lower symmetry was looked for, except any that an order of spins or orbitals brings, so the crystal may be unstable against one.", "The hull is built from a list of measured and predicted phases of these elements, in the same method. Most of those were relaxed by a learned potential and then loosely by DFT, which in a few left the potential's cell as it was.", "The density takes Pm's mass number as 145.", "The states at the Fermi level are averaged over about 0.1 eV.", "A label such as Ce1 counts that element's sites, in the structure's order.", "Our list of phases has no other structure of this formula, so none was compared.", "Pr and Pm are calculated as trivalent, with their 4f electrons held in the core, so those moments and levels are left out. Their PAW files are pslibrary's, regenerated with an added f projector that was set by agreement with VASP.", "Holding 4f in the core leaves false steps in formation energy from one lanthanide to the next. The energy above the hull mostly cancels these steps. r²SCAN leaves the 4f electron of trivalent Ce at the Fermi level, which can make an insulator a metal. A partly filled 4f shell has several states in r²SCAN, and a calculation can end in one that is up to 0.1 eV per atom above the lowest. A frozen 4f shell overstates the lanthanides' contraction.", "Promethium has no stable isotope, so this crystal is radioactive.", "r²SCAN can give a metal moments that are too large, or that the real one lacks, and can choose the wrong order.", "The moment on Ce is the spin alone, without the orbital moment, which opposes the spin and is usually larger."], "structure": {"cell": {"a": 6.241, "b": 10.809, "c": 6.244, "beta": 109.44}, "sites": [["Ce", "2a", 0, 0, 0], ["Ce", "4g", 0, 0.3329, 0], ["Pr", "2d", 0, 0.5, 0.5], ["Pm", "4h", 0, 0.1666, 0.5], ["N", "4i", 0.2486, 0, 0.7604], ["N", "8j", 0.244, 0.169, 0.239]], "relaxed_in": "r²SCAN", "before_relaxation": {"source": "a calculated one from the Alexandria database", "space_group": "C2/m", "cell": {"a": 6.235, "b": 10.797, "c": 6.232, "beta": 109.48}, "sites": [["Ce", "2a", 0, 0, 0], ["Ce", "4g", 0, 0.3331, 0], ["Pr", "2d", 0, 0.5, 0.5], ["Pm", "4h", 0, 0.1667, 0.5], ["N", "4i", 0.2504, 0, 0.7648], ["N", "8j", 0.2426, 0.1689, 0.2348]]}}, "values": {"formation_energy_eV_per_atom": -1.674, "energy_above_hull_meV_per_atom": 0, "band_gap_eV": 0.0, "states_at_fermi_level_per_eV_per_atom": 0.52, "unenhanced_sommerfeld_coefficient_mJ_per_K2_per_mol_of_atoms": 1.22, "density_g_per_cm3": 7.82, "volume_Å3_per_atom": 16.55, "magnetic_order_without_the_4f_moments_of_Pr_and_Pm": "antiferromagnetic", "kind_of_order_is_decided_in_this_method": true, "net_moment_without_the_4f_moments_of_Pr_and_Pm_μB_per_formula_unit": 0.0, "dimensions_of_bonding": 3, "is_polar": false, "nearest_neighbours_Å": {"Ce–N": 2.48, "Pm–N": 2.57, "Pr–N": 2.61}, "neighbours": {"Ce1": "6 N (2 at 2.49 and 4 at 2.52 Å), 6 Ce (2 at 3.60 and 4 at 3.61 Å), 4 Pm at 3.60 Å and 2 Pr at 3.61 Å [CeN₆ octahedron]", "Ce2": "6 N (2 at 2.48, 2 at 2.52 and 2 at 2.53 Å), 6 Ce (3 at 3.60 and 3 at 3.61 Å), 4 Pm (2 at 3.60 and 2 at 3.61 Å) and 2 Pr at 3.61 Å [CeN₆ octahedron]", "Pr": "6 N at 2.61 Å, 6 Pm at 3.60 Å and 6 Ce at 3.61 Å [PrN₆ octahedron]", "Pm": "6 N (4 at 2.57 and 2 at 2.58 Å), 3 Pm at 3.60 Å, 3 Pr at 3.60 Å and 6 Ce (4 at 3.60 and 2 at 3.61 Å) [PmN₆ octahedron]", "N1": "3 Ce (1 at 2.49 and 2 at 2.53 Å), 2 Pm at 2.57 Å and 1 Pr at 2.61 Å", "N2": "3 Ce (1 at 2.48 and 2 at 2.52 Å), 2 Pm at 2.57 and 2.58 Å and 1 Pr at 2.61 Å"}, "lowest_mixture_of_other_formulas": [{"formula": "CePmN2", "space_group": "R-3m", "share_of_atoms": 0.667, "formation_energy_eV_per_atom": -1.7, "structure_is_by_analogy": true}, {"formula": "CePrN2", "space_group": "R-3m", "share_of_atoms": 0.333, "formation_energy_eV_per_atom": -1.621, "structure_is_by_analogy": true}], "energy_above_that_mixture_meV_per_atom": 0}, "notes_on_the_results": {"notes": ["Through its 6 N, each Ce shares edges with 6 Ce, 2 Pr and 4 Pm, and corners with 2 Pr and 4 Pm. Through its 6 N, Pr shares edges with 6 Ce and 6 Pm, and corners with 6 Ce. Through its 6 N, Pm shares edges with 6 Ce, 3 Pr and 3 Pm, and corners with 6 Ce.", "The formation energy is relative to fcc Ce, double hcp Pr, double hcp Pm and N₂ molecules."]}, "run_times": {"relaxation_and_ground_state": ["The learned potential PET-OMat, first guess at the structure, which DFT may not use (12 atoms): 7 s on 4 vCPUs (Intel Xeon).", "Our DFT code, r²SCAN single point, 2 runs (12 atoms): 17 s (192 k-points, light settings) and 18 s (60 k-points, spin-polarised) on 4 vCPUs (Intel Xeon).", "Our DFT code, r²SCAN single point, 20 runs (spin-polarised): from 7 s (12 atoms, 192 k-points, light settings) to 54 s (48 atoms, 48 k-points, light settings) on 16 vCPUs, summing to 10 min.", "Our DFT code, r²SCAN relaxation (12 atoms, 6×6×6 k-mesh, spin-polarised, 5 steps): 38 s on 16 vCPUs (Intel Xeon).", "Our DFT code, r²SCAN single point with band energies (24 atoms, 256 k-points, bands at 180 k-points, spin-polarised): 57 s on 16 vCPUs (AMD EPYC).", "Together these used 3.2 vCPU-hours."]}}